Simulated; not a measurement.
{"formula": "SnAs3Te6", "space_group": "P2_1/m", "property": "Mössbauer parameters", "of": {"nucleus": "119Sn"}, "method": {"name": "r²SCAN+rVV10", "program": "dft", "known_error": "In our tests its isomer shifts missed 27 measured ones by 0.12 mm/s on average, and its splittings were typically a quarter off, and too large for tin(II)."}, "notes": ["The parameters are for atoms at rest. Velocities are for the γ ray of 23.87 keV. The splitting has the sign of eQVzz, for the excited level's tabulated quadrupole moment Q of −132 mb (Stone, IAEA, INDC(NDS)-0833, 2021).", "The isomer shift is against CaSnO₃ or SnO₂, from the density at the nucleus by a straight line that is fitted to the measured shifts of 27 sites. How well it ranks similar crystals hasn't been tested.", "Spin–orbit coupling is left out, which can move the gradients at and beside Sn and Te. In our tests it moved some heavy elements' by next to nothing, and Bi's in Bi₂Se₃ by over half."], "caution": "The crystal's structure or ground state is in some doubt; see the notes after the results.", "values": {"sites": {"Sn": {"isomer_shift_mm_per_s": 2.68, "quadrupole_splitting_mm_per_s": -0.32, "Vzz_1e21_V_per_m2": 3.81, "asymmetry": 0.16, "Vzz_axis": "towards a neighbouring Te"}}}, "structure": {"cell": {"a": 15.183, "b": 4.057, "c": 10.047, "beta": 97.89}, "sites": [["Sn", "2e", -0.0597, 0.25, 0.138], ["As", "2e", 0.1325, 0.25, 0.5546], ["As", "2e", 0.4311, 0.25, 0.3659], ["As", "2e", 0.7028, 0.25, 0.9174], ["Te", "2e", 0.1277, 0.25, 1.0619], ["Te", "2e", 0.438, 0.25, 0.6379], ["Te", "2e", 0.4142, 0.25, 0.061], ["Te", "2e", 0.7098, 0.25, 0.6572], ["Te", "2e", 0.7806, 0.25, 0.293], ["Te", "2e", 0.9788, 0.25, 0.6531]], "relaxed_in": "r²SCAN+rVV10", "starting_structure": "a calculated one from the Alexandria database"}, "ground_state": {"method": "r²SCAN+rVV10", "program": "dft", "energy_above_hull_meV_per_atom": 30, "magnetic_order": "none"}, "notes_on_the_results": {"notes": ["By Löwdin's projections, Sn's valence shell holds 1.66 s and 2.17 p electrons, of which the p orbital along the axis of Vzz holds 0.71 electrons, and the two across it 0.73 each on average. These counts move charge from anions to cations, so they compare only between sites with like neighbours, and to about 0.03 electron. In our tests an imbalance of under 0.2 electron followed the gradient poorly. In a few test crystals an s electron was worth about +3.6 mm/s of shift, and a p electron −0.4.", "The remaining notes are on the crystal's structure and ground state.", "The crystal's relaxation moved far from the starting structure."]}, "run_times": {"this_property": ["r²SCAN+rVV10 single point with electric field gradients, 2 runs (20 atoms): 35 s (320 k-points) and 43 s (160 k-points) on 16 vCPUs.", "r²SCAN+rVV10 single point (20 atoms, 160 k-points): 32 s on 16 vCPUs (AMD EPYC).", "Together these used 29 vCPU-minutes."]}}